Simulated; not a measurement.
{"formula": "ScSeCl", "space_group": "Pmmn", "property": "refractive index and optical absorption", "method": {"name": "r²SCAN+rVV10 by independent particles, moved to HSE06's gap, without excitons, local fields, phonons or spin–orbit coupling", "program": "dft", "known_error": "In our tests on 54 crystals with direct gaps over 1.2 eV, it missed the refractive index measured below the gap by 3% on average, while Abbe numbers were about a quarter too high, and absorption near the edge was often only half the measured."}, "notes": ["Local fields would lower the index and the absorption most for light polarised perpendicular to its layers. In our tests on four layered semiconductors, that index less the one within the layers was 0.2 to 0.6 too high, so a large birefringence may be half the real one, and a small one many times too small or of the wrong sign.", "The onsets share the error of HSE06's gap. In our tests on 150 semiconductors to which it gave 1 to 4 eV, HSE06 missed the measured gap by 0.3 eV on average, and was up to about 1 eV too narrow in ionic ones.", "The remaining notes are on the crystal's structure and ground state.", "The gap in r²SCAN+rVV10 is typically 20 to 30% too narrow, by our tests."], "structure": {"origin_choice": 2, "cell": {"a": 3.742, "b": 5.349, "c": 7.398}, "sites": [["Sc", "2a", 0.25, 0.25, 0.1445], ["Se", "2b", 0.25, 0.75, 0.118], ["Cl", "2b", 0.25, 0.75, 0.6303]], "relaxed_in": "r²SCAN+rVV10", "starting_structure": "a calculated one, made by putting other elements into a structure from the Materials Project or the Crystallography Open Database and relaxing it with the learned potential PET-OMat"}, "values": {"refractive_index_at_long_wavelengths": 2.37, "electronic_permittivity": 5.63, "refractive_index_at_589_nm": 2.57, "refractive_index_at_589_nm_by_polarisation": {"along a": 2.55, "along b": 2.83, "along c": 2.32}, "birefringence_at_long_wavelengths": 0.336, "birefringence_at_589_nm": 0.505, "abbe_number": null, "onset_of_direct_absorption_at_1_per_μm_eV": 2.78, "onset_above_band_gap_eV": 0.51, "onset_of_direct_absorption_at_10_per_μm_eV": 3.32, "direct_absorption_at_589_nm_per_μm": 0, "efficiency_of_an_ideal_solar_cell_0.5_μm_thick_by_direct_absorption_percent": 6.3}, "ground_state": {"method": "r²SCAN+rVV10", "program": "dft", "energy_above_hull_meV_per_atom": 13, "magnetic_order": "none"}, "notes_on_the_results": {"notes": ["Every transition is moved up by 0.63 eV, which makes the least direct gap 2.37 eV, as in HSE06. The band gap in HSE06 is 2.26 eV, and without phonons nothing is absorbed between the two.", "The transition across r²SCAN+rVV10's least direct gap, at Γ, is forbidden or nearly so: its Kane energy 2|p|²/m is under 0.01 eV. The first transition at that point whose mean Kane energy is 1 eV or more lies 0.43 eV higher.", "Direct absorption that is under 1 per μm, but can still matter in a thick piece, begins at the least direct gap of 2.37 eV.", "Some polarisation reaches 1 per μm at 2.76 eV, and at 3.41 eV all of them do, a spread of 0.65 eV. By axis, it is first reached at 2.88 eV along a, 2.76 eV along b and 3.41 eV along c.", "Up to 9 eV, the mean ε₂, smoothed by 0.1 eV, has peaks of 9.1 at 3.8 eV and 6.3 at 6.4 eV.", "The mean index rises by 0.2150 from 656 to 486 nm, for an Abbe number of 7.3, which doesn't count, since the crystal absorbs at or near those wavelengths.", "Sunlight (AM1.5G) offers 9.5 mA/cm² above the band gap of 2.26 eV, of which a film 500 nm thick on a mirror, with no reflection at its front, absorbs 3.5 by direct transitions. With only the radiative loss of a perfect absorber with that gap, a film's efficiency would be 6.3%."]}, "run_times": {"this_property": ["HSE06 single point with band energies (6 atoms, 90 k-points, bands at 5 k-points): 22 s on 16 vCPUs (Intel Xeon).", "r²SCAN+rVV10 single point with independent-particle optics (6 atoms, 108 k-points, 72 bands, k·p interpolation between the k-points): 34 s on 4 vCPUs (Intel Xeon).", "r²SCAN+rVV10 single point with independent-particle optics (6 atoms, 108 k-points, 1 k-point for the optics, 22 empty bands): 13 s on 4 vCPUs (Intel Xeon).", "Together these used 9.0 vCPU-minutes."]}}